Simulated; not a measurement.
{"formula": "LiAc2BiO6", "space_group": "P2_1/c", "property": "effective masses", "method": {"name": "r²SCAN without spin–orbit coupling or phonons, as the bare bands' conductivity masses, averaged over each edge's carriers at 300 K", "program": "The DFT code and BoltzTraP2 26.3.1", "known_error": "In our tests against HSE06 with spin–orbit coupling, r²SCAN's mean masses were 8% off for the electrons of 12 semiconductors and 13% off for the holes of nine, which were mostly too light."}, "notes": ["A carrier's mass is the harmonic mean over directions.", "The distance to the next band is the least at one k-point, among the states within 0.1 eV of the edge.", "Coordinates of k are in the reciprocal axes of the conventional cell.", "The remaining notes are on the crystal's structure and ground state.", "The gap in r²SCAN is typically 20 to 30% too narrow, by our tests."], "values": {"electron_mass_mₑ": 0.82, "electron_masses_by_direction_mₑ": {"along b": 0.67, "at 16° from c": 0.87, "at 16° from the normal to the bc plane": 0.96}, "electron_density_of_states_mass_mₑ": 0.78, "effective_density_of_conduction_states_at_300_K_per_cm3": 1.7e+19, "conduction_bottom_at": "Γ", "distance_to_the_next_conduction_band_eV": 0.73, "hole_mass_mₑ": 1.9, "hole_masses_by_direction_mₑ": {"along b": 1.4, "at 17° from the normal to the bc plane": 1.9, "at 17° from c": 2.9}, "hole_density_of_states_mass_mₑ": 1.8, "effective_density_of_valence_states_at_300_K_per_cm3": 6e+19, "valence_top_at": "zone-boundary point k = (0.5, 0, 0)", "distance_to_the_next_valence_band_eV": 0.09}, "structure": {"cell": {"a": 5.843, "b": 5.945, "c": 10.095, "beta": 125.07}, "sites": [["Li", "2a", 0, 0, 0], ["Bi", "2d", 0.5, 0, 0.5], ["Ac", "4e", 0.2394, 0.0444, 0.749], ["O", "4e", 0.169, 0.2028, 0.4558], ["O", "4e", 0.2518, 0.7141, 0.453], ["O", "4e", 0.3392, 0.0258, 0.2537]], "relaxed_in": "r²SCAN", "starting_structure": "a calculated one from the Alexandria database"}, "ground_state": {"method": "r²SCAN", "program": "dft", "energy_above_hull_meV_per_atom": 0, "magnetic_order": "none"}, "run_times": {"this_property": ["r²SCAN single point with band energies, 5 runs (20 atoms, 36 k-points): from 21 s (bands at 63 k-points) to 76 s (bands at 320 k-points) on 16 vCPUs, summing to 4.0 min.", "BoltzTraP2, band interpolation and Boltzmann transport (20 atoms, 8 bands, 550 irreducible k-points): 6 s on 4 vCPUs (Intel Xeon).", "Together these used 65 vCPU-minutes."]}}